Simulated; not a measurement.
{"material": "amorphous P₂O₅ on InGaAs₂", "family": "amorphous insulators on silicon, germanium and other cubic channels", "design": {"channel": "InGaAs2", "host": "P", "guest": null, "share": 0.4, "nitrogen": 0}, "what": "band alignment of amorphous P₂O₅ and InGaAs₂(001), as the mean of 10 stacks", "method": "A stack is periodic, with two abrupt interfaces on InGaAs₂(001), and has no native oxide, interlayer, hydrogen or fixed charge. Both of the channel's faces end in Ga and In. The insulator has just enough extra anions to take the electrons of the faces' cut bonds. The channel is an unstrained, ordered cell of eight atoms, and not a random alloy. The insulator was melted and quenched between the faces by the learned potential PET-MAD, with every mass set to 25 u, under restraints that keep the channel whole, its back bonds free of anions, the anions apart and the film unpolarised. Then r²SCAN relaxed it for up to about eight steps at one k-point, with the channel's inner planes held, and lined up the two sides by the potentials at their atoms. The insulator's edges are medians over 6 cells of the glass alone, which PET-MAD quenched and r²SCAN relaxed. They are from PBE0 with 1/ε∞ of exact exchange, in one snapshot of PET-MAD's zero-point and 300 K vibrations. The channel's edges are HSE06's at r²SCAN's lattice, with the valence edge raised as spin–orbit coupling raises r²SCAN's. The code is our DFT code, but for the channel's lattice and spin–orbit shift and the glass's ε∞, which are VASP's. The optical permittivity is from r²SCAN in VASP.", "check_against_measurements": {"summary": "This method failed its check, against internal photoemission from one group on 12 channels and photoemission from seven groups on silicon. Between channels, a change in the insulator's conduction edge over the channel's valence edge was 0.68 eV off (root mean square), where 0.5 was allowed and predicting no change gives 0.70. A change of insulator was 0.69 eV off for electrons, against 0.64, and 0.87 for holes, against 0.92. Without silica, both were about twice as far off as predicting no change. Against internal photoemission, the conduction edges of insulators other than silica lay 0.5 eV too low on silicon, on average, and 0.5 eV too high on germanium. Barriers for holes were 0.7 eV too high on average, and Al₂O₃'s and HfO₂'s on silicon 0.9 to 2.3 eV too high. Nine of the alloy channels weren't compared, SiGe among them. The channel's gap, which the barrier for electrons subtracts, is unchecked, as are the density, the permittivity and the bonds.", "properties": {}}, "caveats": ["The potential feels no long-range field, and it sets where the ions near the interface end up, and so the interface's dipole. Melting eight pairs again in r²SCAN moved their mean barriers by up to 0.7 eV, and the standard errors leave that out.", "A stack has a gap if r²SCAN gives it over 0.3 eV at its one k-point. The others are averaged in, and the mean is unsound if they are the majority.", "By our own rule, a cell is partly crystallised if its cations' strongest Bragg peak is over half a perfect crystal's. Glassy ones have 0.15 to 0.4 of it, and some lie between.", "The hybrid's gaps of these glasses can miss those of real films by about 2 eV either way. Silica's is 9.9 eV against a measured 8.9 (Afanas'ev and Stesmans, 2000)."], "percent_of_stacks_with_a_gap": 0.0, "channel_gap_ev": 0.52, "values": {"electron_barrier_ev": null, "hole_barrier_ev": null, "insulator_gap_ev": 8.908, "density_g_cm3": 1.923, "optical_permittivity": 1.993}, "standard_errors_of_sampling": {"electron_barrier_ev": 0.272, "hole_barrier_ev": 0.291, "insulator_gap_ev": 0.166, "density_g_cm3": 0.064, "optical_permittivity": 0.037}, "standard_deviation_between_stacks_ev": 0.835, "with_the_glass_edges_from": {"r2scan": {"electron_barrier_ev": null, "hole_barrier_ev": null}, "hse06": {"electron_barrier_ev": null, "hole_barrier_ev": null}, "dielectric_dependent_pbe0_at_rest": {"electron_barrier_ev": null, "hole_barrier_ev": null}}, "partly_crystallised_but_counted_with_the_rest": {"stacks": "0 of 10", "cells_of_the_glass": "0 of 6"}, "definitions": "The barrier for holes is the channel's valence edge less the insulator's, and that for electrons is the insulator's conduction edge less the channel's. By our own rule, the glass's valence edge passes over one filled level for every 20 anions, which in oxides usually puts it 0.2 to 0.7 eV under the highest, and with nitrogen can put it further. Its conduction edge passes over up to as many empty levels that are spread over fewer than ten atoms.", "notes_on_the_results": {"why_null": "Most of this design's stacks have no gap, so charge can cross their interfaces and pin the line-up. The mean barriers are left null, as are those of each stack with no gap."}, "run_times": ["r²SCAN and HSE06 on the channel's crystal in our DFT code (8 atoms): 279 s on 16 vCPUs (AMD EPYC).", "melt, quench and vibrations of the glass with PET-MAD, 6 runs (112 atoms): 2,227 to 4,585 s each on 4 vCPUs (AMD EPYC).", "r²SCAN relaxation of the glass in our DFT code, 6 runs (112 atoms): 419 to 1,302 s each on 16 vCPUs (AMD EPYC, Intel Xeon).", "levels of the glass in our DFT code, once with HSE06 and twice with dielectric-dependent PBE0, 6 runs (112 atoms): 231 to 445 s each on 16 vCPUs (AMD EPYC, Intel Xeon).", "melt and quench of the insulator on the channel with PET-MAD, 10 runs (254 atoms): 697 to 2,244 s each on 16 vCPUs (AMD EPYC, Intel Xeon).", "r²SCAN relaxation of the stack in our DFT code, 10 runs (254 atoms): 614 to 1,722 s each on 16 vCPUs (Intel Xeon)."]}